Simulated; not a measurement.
{"formula": "Na3Ba3Bi2As", "space_group": "P-62m", "property": "refractive index and optical absorption", "method": {"name": "r²SCAN with spin–orbit coupling, by independent particles, with the shift that would give HSE06's gap without the coupling, and without excitons, local fields or phonons", "program": "dft", "known_error": "In our tests it missed 15 measured gaps of compounds of Tl, Pb or Bi by 0.4 eV on average, mostly too low, and eight refractive indices were 4% too high."}, "notes": ["Each transition is smeared by 0.1 eV, which limits how well an onset is placed.", "The remaining notes are on the crystal's structure and ground state.", "The ground state's two gaps alone don't show whether spin–orbit coupling has inverted the bands.", "Without spin–orbit coupling, the gap in r²SCAN+rVV10 of a compound of Pb, Bi or Po can be far wider than the real one, as it is in PbTe and Bi₂Te₃.", "With spin–orbit coupling a gap in r²SCAN+rVV10 is usually too narrow, unless the bands are inverted, so it needn't be nearer the real one than the gap without."], "caution": "Some of these results are doubtful; see the notes after them.", "structure": {"cell": {"a": 8.454, "c": 5.019}, "sites": [["Na", "3f", 0.2327, 0, 0], ["Ba", "3g", 0.6017, 0, 0.5], ["Bi", "2c", "1/3", "2/3", 0], ["As", "1b", 0, 0, 0.5]], "relaxed_in": "r²SCAN+rVV10", "starting_structure": "a calculated one from the Open Quantum Materials Database"}, "values": {"refractive_index_at_long_wavelengths": 3.11, "electronic_permittivity": 9.66, "refractive_index_at_589_nm": 3.63, "refractive_index_at_589_nm_by_polarisation": {"across c": 3.73, "along c": 3.43}, "birefringence_at_long_wavelengths": 0.055, "birefringence_at_589_nm": 0.304, "abbe_number": null, "onset_of_direct_absorption_at_1_per_μm_eV": 0.96, "onset_above_band_gap_eV": 0.33, "onset_of_direct_absorption_at_10_per_μm_eV": 1.63, "direct_absorption_at_589_nm_per_μm": 20, "efficiency_of_an_ideal_solar_cell_0.5_μm_thick_by_direct_absorption_percent": 17.0}, "ground_state": {"method": "r²SCAN+rVV10", "program": "dft", "energy_above_hull_meV_per_atom": 21, "magnetic_order": "none"}, "notes_on_the_results": {"notes": ["Every transition is moved up by 0.03 eV, which without the coupling would make the least direct gap 0.89 eV, as in HSE06. The coupling narrows r²SCAN's least direct gap by 0.26 eV, to 0.60 eV, which the shift makes 0.63 eV. It narrows r²SCAN's band gap by 0.26 eV, and the same change turns the 0.89 eV in HSE06 into 0.63 eV.", "Direct absorption that is under 1 per μm, but can still matter in a thick piece, begins at the least direct gap of 0.63 eV.", "Some polarisation reaches 1 per μm at 0.92 eV, and at 1.06 eV all of them do, a spread of 0.15 eV. By axis, it is first reached at 1.06 eV across c and 0.92 eV along c.", "Up to 8 eV, the mean ε₂, smoothed by 0.1 eV, has a peak of 14 at 3.0 eV.", "Light of 589 nm lies above the direct gap, so the index there is the real part of a complex one, which we haven't tested and which can change fast with the wavelength. The mean index doesn't rise from 656 nm to 486, where it is 3.53 and 3.43, so it has no Abbe number.", "Sunlight (AM1.5G) offers 61.2 mA/cm² above the band gap of 0.63 eV, of which a film 500 nm thick on a mirror, with no reflection at its front, absorbs 51.7. With only the radiative loss of a perfect absorber with that gap, a film's efficiency would be 17.0%.", "Without the coupling, by the same functional and shift, absorption would reach 1 per μm at 1.25 eV, which is 0.36 eV above its band gap of 0.89 eV; the spread between polarisations would be 0.24 eV; at 589 nm the absorption would be 19 per μm and the index 3.74; a film's efficiency would be 21.4%.", "The coupling could be strong enough here to have inverted the bands, which this crystal's symmetry wouldn't show. If it has, this isn't an ordinary insulator's spectrum."]}, "run_times": {"this_property": ["r²SCAN single point, 2 runs (9 atoms): 12 s (45 k-points) and 20 s (200 k-points) on 4 vCPUs (Intel Xeon).", "r²SCAN single point with band energies, 2 runs (9 atoms, 96 k-points): 12 s (bands at 3 k-points) and 41 s (bands at 72 k-points) on 4 vCPUs (Intel Xeon).", "HSE06 single point with band energies (9 atoms, 96 k-points, bands at 2 k-points): 69 s on 16 vCPUs (Intel Xeon).", "r²SCAN+SOC single point with band energies (9 atoms, 96 k-points, with a search for the band edges over many further k-points): 26 s on 16 vCPUs (Intel Xeon).", "r²SCAN+SOC ground state and band symmetries (9 atoms, 96 k-points): 69 s on 16 vCPUs (Intel Xeon).", "r²SCAN+SOC single point with independent-particle optics (9 atoms, 112 k-points, 7,168-point k-mesh for the optics, 240 bands): 14 min on 16 vCPUs (Intel Xeon).", "r²SCAN single point with independent-particle optics (9 atoms, 112 k-points, 7,168-point k-mesh for the optics, 120 bands): 60 s on 16 vCPUs (AMD EPYC).", "r²SCAN single point with independent-particle optics (9 atoms, 175 k-points, 120 bands, k·p interpolation between the k-points): 1.8 min on 4 vCPUs (Intel Xeon).", "Together these used 4.9 vCPU-hours."]}}